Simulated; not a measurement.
{"formula": "Zr6Cu7Zn16", "space_group": "Fm-3m", "property": "electric field gradients and quadrupole couplings", "method": {"name": "r²SCAN", "program": "dft", "known_error": "In our tests on 74 crystals, 83 quadrupole couplings of various elements lay typically 10% from the measured ones, and within 25% four times in five, though small ones can be far off."}, "notes": ["The gradients are for atoms at rest. Vzz is the tensor's principal value of largest size. A coupling is the size of eQVzz/h, for the isotope's tabulated quadrupole moment Q (Stone, IAEA, INDC(NDS)-0833, 2021). A site's number counts its element's sites in the structure's order."], "caution": "Some of these results are doubtful; see the notes after them.", "values": {"sites": {"Zr": {"Vzz_1e21_V_per_m2": 9.16, "asymmetry": 0.0, "isotope": "91Zr", "quadrupole_coupling_size_MHz": 39.0, "highest_NQR_line_MHz": 11.7}, "Cu1": {"Vzz_1e21_V_per_m2": 0.0}, "Cu2": {"Vzz_1e21_V_per_m2": -2.26, "asymmetry": 0.89, "Vzz_axis": "along ⟨110⟩", "isotope": "63Cu", "quadrupole_coupling_size_MHz": 12.0, "highest_NQR_line_MHz": 6.76}, "Zn1": {"Vzz_1e21_V_per_m2": -0.27, "asymmetry": 0.0, "isotope": "67Zn", "quadrupole_coupling_size_MHz": 0.801, "highest_NQR_line_MHz": 0.24}, "Zn2": {"Vzz_1e21_V_per_m2": 1.44, "asymmetry": 0.0, "isotope": "67Zn", "quadrupole_coupling_size_MHz": 4.26, "highest_NQR_line_MHz": 1.28}}}, "structure": {"cell": {"a": 11.995}, "sites": [["Zr", "24e", 0.3033, 0, 0], ["Cu", "4a", 0, 0, 0], ["Cu", "24d", 0, 0.25, 0.25], ["Zn", "32f", 0.12, 0.12, 0.12], ["Zn", "32f", 0.3319, 0.3319, 0.3319]], "relaxed_in": "r²SCAN", "starting_structure": "a calculated one from the Materials Project"}, "ground_state": {"method": "r²SCAN", "program": "dft", "energy_above_hull_meV_per_atom": 0, "magnetic_order": "none"}, "notes_on_the_results": {"notes": ["By Löwdin's projections, Cu2's d orbitals hold 9.76 electrons, and dxy + dx²−y² − (dxz + dyz)/2 − dz² is +0.01, with z along the axis of Vzz. These counts move charge from anions to cations, so they compare only between sites with like neighbours, and to about 0.03 electron. A positive imbalance makes Vzz more positive, but uneven p orbitals, which aren't counted, often outweigh it.", "At Zr, Zn1 and Zn2, a coarser mesh of k-points may change the gradient by up to a quarter, or by 0.04 × 10²¹ V/m² where it is small.", "Where the asymmetry is near 1, Vzz's sign and axis say little."]}, "run_times": {"this_property": ["r²SCAN single point with electric field gradients (29 atoms, 6×6×6 k-mesh): 24 s on 16 vCPUs (AMD EPYC).", "r²SCAN single point with electric field gradients (29 atoms, 5×5×5 k-mesh): 29 s on 4 vCPUs (AMD EPYC).", "r²SCAN single point (29 atoms, 6×6×6 k-mesh): 26 s on 16 vCPUs (AMD EPYC).", "Together these used 15 vCPU-minutes."]}}